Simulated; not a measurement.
{"material": "amorphous Y₁O₁.₂₉N₀.₁₄ on monolayer WS₂", "family": "amorphous insulators on monolayer channels", "design": {"channel": "WS2", "host": "Y", "guest": "Y", "share": 0.4, "nitrogen": 0.1}, "what": "one periodic stack of amorphous Y₁O₁.₂₉N₀.₁₄ and monolayer WS₂, with two interfaces", "formula": "W12Y45H8N7O61S24", "method": "A stack is periodic, with one perfect trigonal prismatic sheet of 12 formula units between the two faces of a film of the insulator. The film was melted and quenched alone by the learned potential PET-MAD, with every mass set to 25 u, and four hydrogens on each face, which extra anions balance (two H₂O in an oxide). Restraints kept it within 21 Å, the anions apart, and each hydrogen on an anion near its face. That potential, with D3's dispersion, laid the sheet on the film and set the stack's height. Then r²SCAN+rVV10 relaxed its atoms for up to about eight steps at Γ, and r²SCAN at one other k-point lined up the sheet and the film's middle by the potentials at their atoms. The insulator's edges are medians over 6 cells of the glass alone, which PET-MAD quenched and r²SCAN relaxed. They are from PBE0 with 1/ε∞ of exact exchange, in one snapshot of PET-MAD's zero-point and 300 K vibrations. The sheet is cut from the 2H crystal, as r²SCAN+rVV10 relaxes that. Its edges are the free sheet's in HSE06, each moved as spin–orbit coupling moves r²SCAN's. The code is our DFT code, but for the crystal, the spin–orbit shifts and the glass's ε∞, which are VASP's.", "check_against_measurements": {"summary": "This method failed its check, against 20 barriers for holes by photoemission on MoS₂ and WS₂ of one or more layers. A change of insulator was 1.31 eV off (root mean square), where 0.5 was allowed and predicting no change gives 1.28. The values were 1.0 eV off, and the worst, one each of TiO₂ and ZnO, 2.5 eV. Three changes of channel on silica were 0.95 eV off, against 0.57. Six conduction edges by internal photoemission were from 0.4 eV too low to 1.4 eV too high. These figures are from before hydrogen was tethered to the anions in the melt. The channel's gap, which the barrier for electrons subtracts, is unchecked, as are the density, the permittivity and the bonds.", "properties": {}}, "caveats": ["The barriers rest on the dipoles of the film's faces, which the potential and the assumed amount of hydrogen set, and the standard errors leave that out. The potential feels no long-range field, and nothing keeps a film unpolarised. So a stack's barriers are for the film's middle, between faces whose own can differ by 2 eV. An insulator that is grown on a sheet may meet it quite differently, and its screening of the sheet's gap isn't included.", "A stack has a gap if r²SCAN gives it over 0.3 eV at its one k-point. The others are averaged in, and the mean is unsound if they are the majority.", "By our own rule, a cell is partly crystallised if its cations' strongest Bragg peak is over half a perfect crystal's. Glassy ones have 0.15 to 0.4 of it, and some lie between.", "The hybrid's gaps of these glasses can miss those of real films by about 2 eV either way. Silica's is 9.9 eV against a measured 8.9 (Afanas'ev and Stesmans, 2000).", "The quick quench leaves defects in some films, such as molecules of water, or silicon with under four anions."], "against_photoemission": "This very pair wasn't compared. In the check's Y₂O₃ on monolayer WS₂, the barrier for holes is 1.40 eV below one group's measured value. Nitrogen moves the valence edge, and this design may miss by another amount.", "this_stack": {"electron_barrier_ev": 2.824, "hole_barrier_ev": -0.609, "r2scan_gap_at_one_k_point_ev": 0.332}, "mean_of_all_stacks": {"electron_barrier_ev": null, "hole_barrier_ev": null, "percent_with_a_gap": 37.5}, "partly_crystallised": false, "strongest_bragg_peak_of_the_cations": 0.447, "closest_pair_across_without_hydrogen": {"atoms": "S–O", "angstrom": 2.9}, "hydrogens_on_no_anion": 0, "oxygens_with_two_or_more_hydrogens": 0, "quench_ps": 15.0, "structure_from_learned_potential": {"lattice_angstrom": [[10.97, 0.0, 0.0], [-5.485, 9.5, 0.0], [0.0, 0.0, 24.383]], "sites_fractional": [["W", 0.175, 0.675, 0.0538], ["S", 0.8421, 0.3401, 0.9903], ["S", 0.8408, 0.3412, 0.1188], ["W", 0.342, 0.0088, 0.054], ["S", 0.0087, 0.674, 0.9892], ["S", 0.0092, 0.6744, 0.1184], ["W", 0.1751, 0.1737, 0.0543], ["S", 0.8429, 0.8417, 0.9897], ["S", 0.8422, 0.8405, 0.1181], ["W", 0.3431, 0.5069, 0.0535], ["S", 0.0078, 0.1735, 0.9909], ["S", 0.0093, 0.1754, 0.1189], ["W", 0.5088, 0.8397, 0.0536], ["S", 0.1754, 0.5082, 0.991], ["S", 0.1782, 0.5093, 0.1171], ["W", 0.5098, 0.342, 0.054], ["S", 0.1754, 0.0081, 0.9901], ["S", 0.1754, 0.0077, 0.1184], ["W", 0.6758, 0.6745, 0.0535], ["S", 0.3419, 0.3396, 0.9897], ["S", 0.3427, 0.3406, 0.1176], ["W", 0.8426, 0.0072, 0.0545], ["S", 0.5086, 0.6733, 0.9891], ["S", 0.5082, 0.6734, 0.1177], ["W", 0.6759, 0.1746, 0.0552], ["S", 0.3424, 0.8415, 0.99], ["S", 0.343, 0.8427, 0.1167], ["W", 0.842, 0.508, 0.0541], ["S", 0.5112, 0.1757, 0.9909], ["S", 0.5085, 0.1752, 0.1186], ["W", 0.0093, 0.841, 0.0539], ["S", 0.6758, 0.5077, 0.9896], ["S", 0.6752, 0.509, 0.1182], ["W", 0.0081, 0.3405, 0.0547], ["S", 0.6756, 0.0085, 0.9906], ["S", 0.6749, 0.0058, 0.1182], ["Y", 0.7836, 0.6242, 0.3], ["O", 0.3934, 0.3136, 0.6349], ["Y", 0.3647, 0.9535, 0.5328], ["Y", 0.7897, 0.6624, 0.5361], ["O", 0.2545, 0.0552, 0.7354], ["N", 0.5618, 0.5336, 0.5382], ["Y", 0.7722, 0.9757, 0.2721], ["O", 0.8841, 0.833, 0.4756], ["O", 0.0992, 0.3061, 0.4207], ["N", 0.5465, 0.1924, 0.5409], ["Y", 0.0046, 0.4316, 0.4894], ["N", 0.5626, 0.8699, 0.3338], ["Y", 0.549, 0.5547, 0.6485], ["Y", 0.1433, 0.3079, 0.2629], ["O", 0.7824, 0.6156, 0.3926], ["Y", 0.4456, 0.6301, 0.2783], ["O", 0.5238, 0.5259, 0.3318], ["O", 0.9136, 0.4991, 0.3138], ["Y", 0.6885, 0.412, 0.4358], ["O", 0.235, 0.8732, 0.4569], ["Y", 0.0792, 0.9782, 0.304], ["N", 0.9062, 0.006, 0.7394], ["O", 0.1064, 0.9852, 0.3952], ["Y", 0.7864, 0.3087, 0.2552], ["N", 0.1912, 0.4806, 0.5399], ["Y", 0.3484, 0.0799, 0.4036], ["O", 0.2028, 0.346, 0.7627], ["O", 0.9379, 0.5289, 0.7565], ["O", 0.9894, 0.7899, 0.6979], ["O", 0.5399, 0.6476, 0.7983], ["O", 0.0659, 0.2871, 0.6604], ["Y", 0.1147, 0.6584, 0.2791], ["Y", 0.8626, 0.5602, 0.6798], ["O", 0.3326, 0.7443, 0.2351], ["Y", 0.0208, 0.8938, 0.7819], ["Y", 0.1963, 0.9097, 0.6572], ["O", 0.3126, 0.0743, 0.2486], ["Y", 0.0101, 0.0805, 0.4528], ["Y", 0.0905, 0.4642, 0.7279], ["O", 0.5174, 0.1521, 0.3361], ["O", 0.7521, 0.0055, 0.6095], ["O", 0.6548, 0.0825, 0.2375], ["O", 0.3575, 0.0256, 0.8928], ["Y", 0.7232, 0.3054, 0.7678], ["O", 0.5325, 0.1413, 0.806], ["O", 0.1137, 0.0758, 0.8368], ["Y", 0.6469, 0.5306, 0.8107], ["O", 0.0238, 0.4277, 0.2282], ["O", 0.6456, 0.4608, 0.7237], ["O", 0.4972, 0.0023, 0.4408], ["O", 0.9258, 0.2077, 0.522], ["O", 0.201, 0.5962, 0.8011], ["O", 0.0935, 0.0426, 0.6311], ["O", 0.7643, 0.4209, 0.8446], ["O", 0.8092, 0.3047, 0.4249], ["Y", 0.3384, 0.7707, 0.4051], ["Y", 0.4181, 0.2987, 0.5242], ["Y", 0.6984, 0.0598, 0.5236], ["O", 0.903, 0.272, 0.7626], ["O", 0.0001, 0.083, 0.2519], ["O", 0.4922, 0.8618, 0.8319], ["O", 0.3562, 0.4233, 0.2357], ["O", 0.0146, 0.5106, 0.6492], ["O", 0.1838, 0.1654, 0.5133], ["O", 0.4195, 0.0012, 0.6289], ["N", 0.1273, 0.3521, 0.8813], ["O", 0.6425, 0.765, 0.6895], ["O", 0.8582, 0.7119, 0.8249], ["Y", 0.9799, 0.6026, 0.8381], ["O", 0.6181, 0.9965, 0.7203], ["Y", 0.336, 0.1514, 0.8241], ["O", 0.4127, 0.6336, 0.6203], ["O", 0.8596, 0.2018, 0.3183], ["Y", 0.6884, 0.7784, 0.4005], ["Y", 0.5654, 0.0459, 0.8747], ["Y", 0.3311, 0.409, 0.3937], ["N", 0.4456, 0.3049, 0.4325], ["Y", 0.2039, 0.2082, 0.6943], ["Y", 0.5409, 0.2201, 0.633], ["Y", 0.9991, 0.1776, 0.8139], ["O", 0.8387, 0.8607, 0.3322], ["O", 0.2181, 0.5076, 0.3208], ["Y", 0.5238, 0.8625, 0.6473], ["Y", 0.6729, 0.0878, 0.3838], ["O", 0.4341, 0.3715, 0.8407], ["Y", 0.8703, 0.8863, 0.6593], ["O", 0.7393, 0.2932, 0.6734], ["O", 0.9998, 0.7661, 0.2691], ["O", 0.7773, 0.6615, 0.6234], ["Y", 0.4519, 0.3145, 0.2814], ["O", 0.6691, 0.7381, 0.2395], ["Y", 0.8326, 0.1537, 0.6828], ["Y", 0.0008, 0.3949, 0.3669], ["O", 0.1019, 0.5923, 0.4202], ["Y", 0.3286, 0.4969, 0.8273], ["Y", 0.014, 0.7522, 0.4322], ["Y", 0.3209, 0.8204, 0.7779], ["Y", 0.6687, 0.8688, 0.7745], ["Y", 0.2012, 0.6281, 0.6081], ["O", 0.7607, 0.9906, 0.4421], ["O", 0.2826, 0.7542, 0.6904], ["Y", 0.1026, 0.2557, 0.5737], ["O", 0.173, 0.7984, 0.5785], ["O", 0.4931, 0.855, 0.5446], ["O", 0.8752, 0.5482, 0.4944], ["O", 0.4434, 0.644, 0.4317], ["Y", 0.451, 0.9703, 0.2782], ["Y", 0.4253, 0.6263, 0.5252], ["O", 0.6688, 0.4187, 0.2545], ["O", 0.257, 0.8395, 0.3351], ["O", 0.7801, 0.0409, 0.8551], ["O", 0.2467, 0.2358, 0.3266], ["O", 0.1556, 0.8227, 0.8216], ["H", 0.3346, 0.7484, 0.1954], ["H", 0.2815, 0.0601, 0.2108], ["H", 0.0431, 0.4389, 0.1892], ["H", 0.6753, 0.7192, 0.2013], ["H", 0.2685, 0.9386, 0.8916], ["H", 0.7925, 0.9928, 0.8859], ["H", 0.1492, 0.2978, 0.9097], ["H", 0.0767, 0.3928, 0.9026]]}, "structure_after_r2scan": {"lattice_angstrom": [[10.97, 0.0, 0.0], [-5.485, 9.5, 0.0], [0.0, 0.0, 24.383]], "sites_fractional": [["W", 0.1719, 0.6867, 0.0532], ["S", 0.839, 0.3526, 0.9885], ["S", 0.8368, 0.3524, 0.1173], ["W", 0.3392, 0.0206, 0.0523], ["S", 0.0057, 0.6857, 0.988], ["S", 0.0048, 0.6861, 0.1174], ["W", 0.1727, 0.1864, 0.0524], ["S", 0.8395, 0.8532, 0.9879], ["S", 0.8393, 0.8527, 0.117], ["W", 0.3392, 0.5182, 0.0522], ["S", 0.0042, 0.1853, 0.989], ["S", 0.006, 0.1861, 0.1175], ["W", 0.5049, 0.8519, 0.0526], ["S", 0.1719, 0.5208, 0.9892], ["S", 0.1744, 0.5202, 0.1166], ["W", 0.5061, 0.3535, 0.0523], ["S", 0.1726, 0.0197, 0.9879], ["S", 0.1722, 0.0198, 0.1168], ["W", 0.6725, 0.6862, 0.0522], ["S", 0.3393, 0.3524, 0.9875], ["S", 0.3394, 0.3523, 0.1166], ["W", 0.8389, 0.0189, 0.0529], ["S", 0.5053, 0.6855, 0.9877], ["S", 0.5049, 0.685, 0.1167], ["W", 0.6719, 0.1859, 0.0531], ["S", 0.3379, 0.852, 0.9888], ["S", 0.3398, 0.8552, 0.1167], ["W", 0.8384, 0.5197, 0.0526], ["S", 0.5066, 0.1869, 0.9883], ["S", 0.5056, 0.187, 0.1173], ["W", 0.0058, 0.853, 0.0525], ["S", 0.6727, 0.52, 0.9876], ["S", 0.6719, 0.5199, 0.117], ["W", 0.005, 0.3525, 0.0531], ["S", 0.6715, 0.019, 0.9886], ["S", 0.6718, 0.0181, 0.1168], ["Y", 0.778, 0.6167, 0.3032], ["O", 0.4034, 0.3255, 0.6423], ["Y", 0.3712, 0.9567, 0.5317], ["Y", 0.7917, 0.6562, 0.5388], ["O", 0.2557, 0.0504, 0.737], ["N", 0.5828, 0.5348, 0.5074], ["Y", 0.7653, 0.9656, 0.2763], ["O", 0.8831, 0.8265, 0.4774], ["O", 0.0952, 0.301, 0.4224], ["N", 0.5493, 0.2009, 0.5393], ["Y", 0.0134, 0.4322, 0.4907], ["N", 0.5502, 0.8626, 0.333], ["Y", 0.5456, 0.5616, 0.6787], ["Y", 0.1367, 0.3003, 0.2679], ["O", 0.7841, 0.6091, 0.3943], ["Y", 0.4397, 0.6258, 0.2838], ["O", 0.5186, 0.5192, 0.335], ["O", 0.904, 0.4878, 0.3163], ["Y", 0.6831, 0.4108, 0.4426], ["O", 0.2348, 0.8686, 0.4581], ["Y", 0.0706, 0.968, 0.3065], ["N", 0.9168, 0.0083, 0.7383], ["O", 0.1016, 0.9761, 0.3965], ["Y", 0.7727, 0.2971, 0.2611], ["N", 0.2079, 0.4801, 0.5389], ["Y", 0.3427, 0.0675, 0.4014], ["O", 0.2096, 0.3454, 0.7617], ["O", 0.942, 0.5266, 0.7542], ["O", 0.9914, 0.7874, 0.6957], ["O", 0.5362, 0.6245, 0.7758], ["O", 0.071, 0.288, 0.6603], ["Y", 0.1098, 0.6497, 0.2855], ["Y", 0.8638, 0.5554, 0.6777], ["O", 0.3203, 0.7323, 0.2364], ["Y", 0.0282, 0.8942, 0.7805], ["Y", 0.2034, 0.9077, 0.6562], ["O", 0.3075, 0.0698, 0.2508], ["Y", 0.009, 0.0732, 0.4534], ["Y", 0.0945, 0.4632, 0.7257], ["O", 0.5221, 0.1468, 0.334], ["O", 0.7577, 0.011, 0.6084], ["O", 0.6517, 0.0728, 0.2359], ["O", 0.3591, 0.0152, 0.8917], ["Y", 0.7253, 0.301, 0.7661], ["O", 0.5323, 0.1348, 0.8053], ["O", 0.1189, 0.0755, 0.8371], ["Y", 0.6547, 0.5278, 0.8155], ["O", 0.0098, 0.4124, 0.2303], ["O", 0.6548, 0.457, 0.7309], ["O", 0.4961, 0.9978, 0.4429], ["O", 0.9307, 0.2104, 0.5236], ["O", 0.2055, 0.598, 0.7989], ["O", 0.1, 0.0425, 0.6303], ["O", 0.7718, 0.4194, 0.844], ["O", 0.8051, 0.2968, 0.4295], ["Y", 0.3388, 0.7662, 0.4065], ["Y", 0.4175, 0.299, 0.5189], ["Y", 0.7043, 0.0655, 0.5215], ["O", 0.9093, 0.2727, 0.7611], ["O", 0.9937, 0.0749, 0.2537], ["O", 0.4971, 0.8476, 0.8306], ["O", 0.3477, 0.4154, 0.2382], ["O", 0.0246, 0.5161, 0.648], ["O", 0.1837, 0.1609, 0.5132], ["O", 0.4271, 0.0111, 0.6288], ["N", 0.1379, 0.3574, 0.8795], ["O", 0.6589, 0.7883, 0.6884], ["O", 0.8626, 0.7126, 0.8246], ["Y", 0.99, 0.6014, 0.8341], ["O", 0.627, 0.0037, 0.722], ["Y", 0.3408, 0.1536, 0.8249], ["O", 0.428, 0.6355, 0.6233], ["O", 0.8513, 0.1903, 0.3213], ["Y", 0.6897, 0.7594, 0.4098], ["Y", 0.5687, 0.0371, 0.8709], ["Y", 0.3278, 0.4045, 0.3975], ["N", 0.4379, 0.2888, 0.4294], ["Y", 0.2061, 0.204, 0.6939], ["Y", 0.5453, 0.2314, 0.6308], ["Y", 0.0047, 0.177, 0.8111], ["O", 0.8314, 0.8504, 0.3359], ["O", 0.2118, 0.5019, 0.323], ["Y", 0.5317, 0.8706, 0.645], ["Y", 0.6683, 0.0785, 0.3857], ["O", 0.4387, 0.3753, 0.8451], ["Y", 0.8768, 0.8856, 0.6573], ["O", 0.7438, 0.2972, 0.672], ["O", 0.9942, 0.7565, 0.2719], ["O", 0.7496, 0.6398, 0.6274], ["Y", 0.4462, 0.3091, 0.2857], ["O", 0.661, 0.7297, 0.242], ["Y", 0.8376, 0.1566, 0.6806], ["Y", 0.9899, 0.384, 0.3703], ["O", 0.0999, 0.5886, 0.4188], ["Y", 0.3346, 0.5001, 0.8225], ["Y", 0.0138, 0.7443, 0.4341], ["Y", 0.3291, 0.8244, 0.7757], ["Y", 0.6775, 0.8702, 0.771], ["Y", 0.2149, 0.6278, 0.6076], ["O", 0.7606, 0.9847, 0.4446], ["O", 0.2936, 0.7605, 0.6894], ["Y", 0.1073, 0.2533, 0.5738], ["O", 0.1845, 0.7971, 0.5791], ["O", 0.4977, 0.8552, 0.5464], ["O", 0.8869, 0.5512, 0.4973], ["O", 0.4399, 0.6434, 0.4331], ["Y", 0.4465, 0.962, 0.2783], ["Y", 0.4433, 0.6278, 0.5274], ["O", 0.6609, 0.4128, 0.2551], ["O", 0.2539, 0.8389, 0.3366], ["O", 0.7861, 0.0423, 0.8549], ["O", 0.239, 0.2289, 0.3293], ["O", 0.1633, 0.823, 0.822], ["H", 0.3184, 0.7227, 0.1971], ["H", 0.2707, 0.0558, 0.2139], ["H", 0.0325, 0.4248, 0.1918], ["H", 0.6626, 0.7015, 0.2047], ["H", 0.2728, 0.9293, 0.8808], ["H", 0.8034, 0.9934, 0.8842], ["H", 0.1535, 0.2949, 0.906], ["H", 0.0785, 0.3887, 0.9006]]}, "definitions": "The barrier for holes is the channel's valence edge less the insulator's, and that for electrons is the insulator's conduction edge less the channel's. By our own rule, the glass's valence edge passes over one filled level for every 20 anions, which in oxides usually puts it 0.2 to 0.7 eV under the highest, and with nitrogen can put it further. Its conduction edge passes over up to as many empty levels that are spread over fewer than ten atoms.", "notes_on_the_results": {"why_null": "Most of this design's stacks have no gap, so charge can cross their interfaces and pin the line-up. The mean barriers are left null, as are those of each stack with no gap."}, "run_times": ["r²SCAN and HSE06 on the channel in our DFT code, 2 runs (3 to 12 atoms): 22 to 28 s each on 16 vCPUs (AMD EPYC, Intel Xeon).", "melt, quench and vibrations of the glass with PET-MAD, 6 runs (102 atoms): 1,821 to 2,378 s each on 4 vCPUs (AMD EPYC).", "r²SCAN relaxation of the glass in our DFT code, 6 runs (102 atoms): 200 to 579 s each on 16 vCPUs (AMD EPYC, Intel Xeon).", "levels of the glass in our DFT code, once with HSE06 and twice with dielectric-dependent PBE0, 6 runs (102 atoms): 327 to 630 s each on 16 vCPUs (AMD EPYC, Intel Xeon).", "melt and quench of the film with PET-MAD, 16 runs (121 atoms): 1,274 to 2,051 s each on 4 vCPUs (AMD EPYC, Intel Xeon).", "relaxation of the sheet on the film with PET-MAD and D3, 16 runs (157 atoms): 256 to 675 s each on 4 vCPUs (AMD EPYC, Intel Xeon).", "r²SCAN+rVV10 relaxation of the stack in our DFT code, 16 runs (157 atoms): 77 to 221 s each on 16 vCPUs (AMD EPYC, Intel Xeon)."]}